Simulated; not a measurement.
{"formula": "Ce4ThO9", "space_group": "I-4", "property": "magnetic ground state among collinear orders", "method": {"name": "r²SCAN+U (U = 1 eV on Ce)", "program": "dft", "known_error": "On oxides and halides of Ce and uranium we have tested it on only two measured magnets, which are too few to give its error."}, "notes": ["The moments are spins alone, and a site's is that within a sphere whose radius is about 0.4 of its atom's shortest bond.", "The values with spin–orbit coupling rest on a further run, with no atom moved and the spins started along c. All the others leave it out.", "The polarisation is averaged over about 0.1 eV.", "The electrons with a U may settle in several states, and this is the lowest that a search found in this cell. The moment on Ce is the spin alone, without the orbital moment, which opposes the spin and is usually larger."], "caution": "Some of these results are doubtful; see the notes after them.", "values": {"magnetic_order": "ferromagnetic", "kind_of_order_is_decided_in_this_method": false, "net_moment_μB_per_formula_unit": 2.0, "magnetisation_T": 0.11, "site_moments_μB": {"Ce": 0.49}, "spin_polarisation_at_fermi_level_percent": 100, "whole_band_gap_of_the_insulating_spin_eV": 3.57, "with_spin_orbit": {"sizes_of_spin_moments_μB": {"Ce": 0.47}, "net_spin_moment_μB_per_formula_unit": 1.94}, "without_it_on_the_same_k_points": {"sizes_of_spin_moments_μB": {"Ce": 0.49}, "net_spin_moment_μB_per_formula_unit": 2.0}, "list_of_orders": [{"order": "parallel spins", "energy_meV_per_magnetic_atom": 0}, {"order": "spins opposed in half of the Ce–Ce pairs at 3.78 Å, half at 3.82 Å and all at 3.87 Å", "energy_meV_per_magnetic_atom": 2.2}, {"order": "spins opposed in all of the Ce–Ce pairs at 3.78 Å, all at 3.82 Å and none at 3.87 Å", "energy_meV_per_magnetic_atom": 2.8}, {"order": "spins opposed in half of the Ce–Ce pairs at 3.78 Å, half at 3.82 Å and none at 3.87 Å", "energy_meV_per_magnetic_atom": 5.0}]}, "structure": {"cell": {"a": 8.731, "c": 5.597}, "sites": [["Ce", "8g", 0.1101, 0.2886, 0.475], ["Th", "2a", 0, 0, 0], ["O", "2c", 0, 0.5, 0.25], ["O", "8g", 0.0904, 0.8097, 0.2549], ["O", "8g", 0.0947, 0.7724, 0.7531]], "relaxed_in": "r²SCAN+U (U = 1 eV on Ce)", "starting_structure": "a calculated one from the Alexandria database"}, "ground_state": {"method": "r²SCAN+U", "program": "dft", "energy_above_hull_meV_per_atom": 26}, "notes_on_the_results": {"notes": ["By their coarse meshes of k-points, the list's energies can be several meV off.", "One compound that might be among its lowest competing phases, Ce₁₆O₂₇ (from the Materials Project, space group P1, with 86 atoms in its primitive cell), went uncalculated, so the energy above the hull may be too low.", "The magnetic order is undecided, since the lowest states are too close to rank with confidence. One of them has opposed spins and no net moment, and the values are for another.", "This is the lowest state found from 11 collinear starts. The list's distances and energies, per Ce, are from rougher runs with fewer k-points, on the structure relaxed from parallel spins. With the full k-points, and relaxed only where that promised a gain, the best other state lies 2.2 meV per Ce higher. The list leaves out further states, from +5.3 up.", "The ground state's Fermi level lies about 0.1 eV above a gap of about 2.2 eV, with 2 electrons between them for every 14 atoms, and less than 0.1 eV below a gap of about 0.9 eV, with 2 holes between them for every 14 atoms. It is a half-metal, with its gap in the minority spin.", "The crystal comes out as a metal with its U, which suits insulators: a U favours moments, and an order of charges or orbitals that would open a gap can be missed."]}}